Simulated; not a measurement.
{"formula": "PuPt2Si2", "space_group": "P4/nmm", "property": "orbital make-up of the electronic states", "method": {"name": "r²SCAN, with Löwdin's projections of the states", "program": "our DFT code", "known_error": "In our tests on 61 crystals, our DFT code and VASP agreed within 0.05 eV on a centre and 1 point on a share nine times in ten, but another choice of orbitals often changes a share by 10 to 60% of itself, and typically moves a centre by 0.1 eV, or by 0.3 for an early metal's d and 0.7 for a metal's p."}, "notes": ["Our DFT code projects the states on free atoms' orbitals, made orthogonal by Löwdin's method, and our own script averages over energy, so counts and shares are approximate.", "A shell's centre is the mean energy of the middle 80% of its filled states, over all its element's atoms, and its marks are the means around their 10% and 90% points. Its count includes its share of the bonds, so a formally empty shell has one too.", "Energies are from the Fermi level, and states are counted down to −12 eV, or −17 for Pu 6d and Si 3p. A shell may have gaps between its marks, so its centre is a mean and needn't be a level. Weight in a distant band can pull a mark far out, and the centre too.", "In reality the 5f states of Pu are much changed by spin–orbit coupling and by correlation, which are left out, so their figures are only a rough guide.", "Densities of states are of both spins, and are converged to about 5%, except beside narrow peaks and in dips. Those at the Fermi level are averaged over about 0.1 eV, so beside a steep edge they take in its tail.", "The rest of the states lies in shells that aren't named, such as most elements' outer s, or in no orbital, as between the atoms. Most metals' empty p shells aren't projected on, so their neighbours' counts and shares take in part of that weight.", "The d shell of Pu is wide enough to take in part of the neighbours' states, so its weight in the filled states and at the Fermi level can be too high.", "These states are calculated without spin–orbit coupling, which would split Pt 5d.", "The remaining notes are on the crystal's structure and ground state.", "A partly filled 5f shell has several states in r²SCAN, and a calculation can end in one that is up to 0.1 eV per atom above the lowest, with another gap and another ranking of the magnetic orders. In our tests, r²SCAN's volumes for metals with moments on plutonium ran from 6% too small to 10% too large.", "The ground state's moments on plutonium are the spins alone, without the orbital moments that spin–orbit coupling brings. The real moments on plutonium, and their order, may be quite different, and in many such metals they vanish.", "DFT can miss strong correlation in the 5f bands of plutonium, so the real states at the Fermi level may be quite different.", "r²SCAN can give a metal moments that are too large, or that the real one lacks, and can choose the wrong order."], "caution": "The crystal's structure or ground state is in some doubt; see the notes after the results.", "structure": {"origin_choice": 2, "cell": {"a": 4.227, "c": 9.79}, "sites": [["Pu", "2c", 0.25, 0.25, 0.2537], ["Pt", "2a", 0.75, 0.25, 0], ["Pt", "2c", 0.25, 0.25, 0.6212], ["Si", "2b", 0.75, 0.25, 0.5], ["Si", "2c", 0.25, 0.25, 0.8664]], "relaxed_in": "r²SCAN", "starting_structure": "a calculated one from the Materials Project"}, "values": {"filled_shells": {"Pu 6d": {"electrons_per_atom": 2.6, "centre_eV": -3.65, "lower_mark_eV": -9.5, "upper_mark_eV": -0.5}, "Pu 5f": {"electrons_per_atom": 5.3, "centre_eV": -1.13, "lower_mark_eV": -2.1, "upper_mark_eV": -0.2}, "Pt 5d": {"electrons_per_atom": 8.9, "centre_eV": -4.47, "lower_mark_eV": -6.6, "upper_mark_eV": -2.2}, "Si 3p": {"electrons_per_atom": 2.7, "centre_eV": -4.16, "lower_mark_eV": -7.3, "upper_mark_eV": -0.8}}, "states_at_the_fermi_level_per_eV_per_atom": 0.8, "mean_states_per_eV_per_atom_in_ranges_from_the_fermi_level": {"−1.5 to 0 eV": 0.97, "−0.3 to 0 eV": 0.88, "0 to 0.3 eV": 0.89, "0 to 1.5 eV": 0.55}, "shares_at_the_fermi_level_percent": {"Pu 5f": 55, "Pt 5d": 15, "Si 3p": 14, "Pu 6d": 12, "the rest": 5}, "states_at_the_fermi_level_per_eV_per_atom_of_its_element": {"Pu 6d": 0.47, "Pu 5f": 2.19, "Pt 5d": 0.29, "Si 3p": 0.27}}, "ground_state": {"method": "r²SCAN", "program": "our DFT code", "energy_above_hull_meV_per_atom": 0, "magnetic_order": "antiferromagnetic"}, "notes_on_the_results": {"notes": ["Within 1.5 eV of the Fermi level the density of states, per eV and atom and averaged over about 0.1 eV, is highest (1.54) at the lower end of that range. Within 1.5 eV of the Fermi level it is lowest (0.29) at the upper end of that range.", "The remaining notes are on the crystal's structure and ground state.", "In its magnetic order, a distortion shifts atoms by up to 0.03 Å, which is averaged out in the structure that is given."]}, "run_times": {"this_property": ["Our DFT code, r²SCAN single point with density of states (20 atoms, 180 k-points, 896-point k-mesh for the density of states, spin-polarised): 2.9 min on 32 vCPUs (AMD EPYC)."]}}